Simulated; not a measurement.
{"formula": "Mg3(BO3)2", "space_group": "Pnnm", "property": "the electronic and static permittivities, Born charges and optical vibrations at Γ", "method": {"name": "the dielectric response, starting from the crystal as relaxed in r²SCAN+rVV10", "program": "our DFT code", "run_in": "r²SCAN+rVV10", "as_run": ["Our DFT code calculated the response to a field by perturbation theory in r²SCAN, and the vibrations at Γ from displacements in r²SCAN+rVV10, for the relaxed crystal."], "by_quantity": ["birefringence: r²SCAN, of the electrons alone, at long wavelengths; in size", "electronic permittivity: r²SCAN", "refractive index: r²SCAN, of the electrons alone, at long wavelengths"], "in_general": "Perturbation theory gives the electronic permittivity and, except in most magnets, the Born charges. Where it can't take the ground state's functional, another stands in. Harmonic vibrations give the ions' part. Against measurements, r²SCAN's electronic permittivity was typically 5% off (HSE06's 2%), at worst 31% high or 66% low, and the top frequency 3%. Across 120 crystals, r²SCAN's static permittivity was typically 4% off below 20, and 21% above. Our DFT code gives the electrons' response and force constants. A repeat uses VASP. Our own scripts take slopes where runs give only forces or Berry phases, impose symmetry and sum rules, find the modes, and apply Gonze and Lee's formulas."}, "notes": ["Our DFT code calculated the response to a field by perturbation theory in r²SCAN, and the vibrations at Γ from displacements in r²SCAN+rVV10, for the relaxed crystal."], "structure": {"cell": {"a": 4.491, "b": 5.371, "c": 8.386}, "sites": [["Mg", "2a", 0, 0, 0], ["Mg", "4f", 0, 0.5, 0.1866], ["B", "4g", 0.4536, 0.2559, 0], ["O", "4g", 0.2505, 0.6787, 0], ["O", "8h", 0.2023, 0.7044, 0.3605]], "relaxed_in": "r²SCAN+rVV10", "starting_structure": "a measured one from the Crystallography Open Database"}, "values": {"electronic_permittivity": "2.75 (in r²SCAN)", "static_permittivity": 7.0, "refractive_index": "1.659 (in r²SCAN)", "birefringence": "0.019 (in r²SCAN)", "lowest_optical_vibration_at_Γ_in_cm⁻¹": 157, "highest_vibration_at_Γ_without_the_longitudinal_shift_in_cm⁻¹": 1329, "highest_vibration_at_Γ_with_the_longitudinal_shift_in_cm⁻¹": 1424}, "notes_on_the_results": {"notes": ["Electronic permittivity ε∞, with the ions held: 2.79 along a, 2.73 along b and 2.73 along c, with a mean of 2.75. Well below the gap and above the vibrations, the mean gives a refractive index of 1.659, and the birefringence is 0.019.", "Born charges in e, as means over directions: Mg1 +2.00 (principal values +1.62, +2.12 and +2.25), Mg2 +2.12, B +2.11 (principal values +1.35, +2.32 and +2.65), O1 −1.79 (principal values −2.44, −1.65 and −1.29), O2 −1.71 (principal values −2.24, −1.50 and −1.40).", "Static permittivity, with the ions free and the cell held: 7.28 along a, 6.88 along b and 6.83 along c, with a mean of 7.00. Of the 4.24 that the ions add to the mean, 0.78 comes from the vibration at 374 cm⁻¹ (kinetic energy 59% Mg and 39% O), 0.66 from that at 348 cm⁻¹ (72% Mg and 22% O) and 0.51 from that at 435 cm⁻¹ (51% Mg and 46% O). The lowest vibration that adds 0.1 or more is at 157 cm⁻¹ (59% O, 28% Mg and 13% B), and adds 0.14. The polar vibrations' mean frequency, weighted by what each adds and taken over inverse squares, is 352 cm⁻¹.", "Optical vibrations at Γ, without the longitudinal shift, run from 157 to 1329 cm⁻¹, and number 63. The lowest one's kinetic energy is 59% O, 28% Mg and 13% B, and the highest one's 70% B and 29% O. With the field that a long polar wave brings, the highest frequency in any direction is 1424 cm⁻¹."]}, "run_times": {"this_calculation": ["Our DFT code, r²SCAN+rVV10 finite-difference Γ-point phonons with their ground state (22 atoms, 48 k-points): 44 s on 16 vCPUs (AMD EPYC).", "Our DFT code, r²SCAN DFPT permittivity and Born charges with their ground state (22 atoms, 48 k-points, further k-points of its own for the field's response): 12 s on 16 vCPUs (Intel Xeon).", "Together these used 15 vCPU-minutes."]}}